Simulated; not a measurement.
{"formula": "MgNi4Ge6", "space_group": "I-42m", "property": "relaxed structure and formation energy", "method": {"name": "r²SCAN", "program": "dft", "known_error": "On alloys and other crystals with few anions or none in our tests, it missed measured formation enthalpies by 0.05 eV per atom and volumes by 1.5% on average. Its competing phases and elements may have used any of our builds. Put on one zero, their energies agreed within 0.13 meV per atom in nine of ten, but about one magnetic run in fifty ended in another state."}, "notes": ["A learned potential took the relaxation's first steps, and DFT finished it. No distortion of lower symmetry was looked for, except any that an order of spins or orbitals brings, so the crystal may be unstable against one.", "The hull is built from a list of measured and predicted phases of these elements, in the same method. Most of those were relaxed by a learned potential and then loosely by DFT, which in a few left the potential's cell as it was.", "In our tests the cohesive energies of 22 transition metals missed by 0.4 eV per atom on average, and a compound carries its elements' errors in proportion.", "The states at the Fermi level are averaged over about 0.1 eV.", "A label such as Ge1 counts that element's sites, in the structure's order.", "The formation energy is relative to hcp Mg, ferromagnetic fcc Ni and diamond Ge.", "Our list of phases has no other structure of this formula, so none was compared."], "structure": {"cell": {"a": 6.237, "c": 8.61}, "sites": [["Mg", "2a", 0, 0, 0], ["Ni", "8i", 0.1919, 0.1919, 0.4281], ["Ge", "4c", 0, 0.5, 0], ["Ge", "8i", 0.1536, 0.1536, 0.7095]], "relaxed_in": "r²SCAN", "before_relaxation": {"source": "a guess, made by putting other elements into another crystal's structure, and relaxing or resizing it with learned potentials", "space_group": "I-42m", "cell": {"a": 6.222, "c": 8.631}, "sites": [["Mg", "2a", 0, 0, 0], ["Ni", "8i", 0.1908, 0.1908, 0.4273], ["Ge", "4c", 0, 0.5, 0], ["Ge", "8i", 0.1528, 0.1528, 0.7103]]}}, "values": {"formation_energy_eV_per_atom": -0.125, "energy_above_hull_meV_per_atom": 120, "cohesive_energy_eV_per_atom": 4.09, "band_gap_eV": 0.0, "states_at_fermi_level_per_eV_per_atom": 0.44, "unenhanced_sommerfeld_coefficient_mJ_per_K2_per_mol_of_atoms": 1.05, "density_g_per_cm3": 6.89, "volume_Å3_per_atom": 15.22, "magnetic_order": "none", "dimensions_of_bonding": 3, "is_polar": false, "nearest_neighbours_Å": {"Ni–Ge": 2.32, "Mg–Ni": 2.79}, "neighbours": {"Mg": "4 Ni at 2.79 Å and 8 Ge (4 at 2.84 and 4 at 3.12 Å) [4 more Ge at 3.55 Å]", "Ni": "6 Ge at 2.32 to 2.47 Å, 2 Ni at 2.70 Å and 1 Mg at 2.79 Å", "Ge1": "4 Ni at 2.35 Å, 4 Ge at 2.97 Å and 2 Mg at 3.12 Å", "Ge2": "4 Ni (1 at 2.32, 1 at 2.45 and 2 at 2.47 Å), 1 Ge at 2.71 Å and 1 Mg at 2.84 Å"}, "lowest_mixture_of_other_formulas": [{"formula": "NiGe", "space_group": "Pnma", "share_of_atoms": 0.409, "formation_energy_eV_per_atom": -0.263, "structure_is_from": "the Materials Project"}, {"formula": "Mg4Ni7Ge6", "space_group": "Im-3m", "share_of_atoms": 0.386, "formation_energy_eV_per_atom": -0.354, "structure_is_by_analogy": true}, {"formula": "Ge", "share_of_atoms": 0.204}], "energy_above_that_mixture_meV_per_atom": 120}, "notes_on_the_results": {"notes": ["The relaxed crystal is itself among the listed phases, one built by analogy with a form of MgCo₄Ge₆.", "No lower state came from starting with parallel or opposed spins."]}, "run_times": {"relaxation_and_ground_state": ["The learned potential PET-OMat, first guess at the structure, which DFT may not use (11 atoms): 12 s on 4 vCPUs (AMD EPYC).", "r²SCAN single point, 7 runs (11 atoms): from 15 s (192 k-points, light settings) to 50 s (192 k-points, spin-polarised, light settings) on 4 vCPUs (Intel Xeon), summing to 3.5 min.", "r²SCAN single point, 4 runs (spin-polarised, light settings): from 9 s to 22 s (both of those: 22 atoms, 96 k-points) on 16 vCPUs (Intel Xeon), summing to 69 s.", "r²SCAN relaxation (11 atoms, 6×6×6 k-mesh, 6 steps): 16 s on 16 vCPUs (Intel Xeon).", "r²SCAN single point with band energies (11 atoms, 7×7×7 k-mesh, bands at 145 k-points): 24 s on 16 vCPUs (Intel Xeon).", "Together these used 44 vCPU-minutes."]}}